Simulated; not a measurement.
{"formula": "ErCuGe", "space_group": "P6_3mc", "property": "surface energy and work function", "of": {"face": "(1 0 -1 2)", "terminations": ["half a plane of Cu, with Ge at 0.33 Å and 2 Er at 0.62 Å beneath it as cut", "half a plane of Cu, with Ge at 1.36 Å beneath it as cut"]}, "method": {"name": "r²SCAN on a slab", "program": "our DFT code", "known_error": "In our r²SCAN tests, work functions were 0.2 eV too low on average and up to 0.7 (37 faces of 16 crystals), and five elements' mean surface energies within 21% of measurement; compounds' are untested."}, "notes": ["The surface stress is rough: in our test on one face of a metal, it went from 0.8 to 1.9 N/m with the mesh and the thickness.", "The cut leaves half of one plane on each side, and a face that ends in a whole plane can have very different values.", "The cut breaks 16.3 Er–Cu (2.86 to 3.18 Å), 14.0 Er–Ge (2.90 to 3.12 Å), 5.8 Cu–Ge (2.47 Å) and 4.7 Er–Er (3.55 Å) bonds per nm², besides 3.5 Cu–Ge (3.09 Å) contacts, for the two new faces together.", "The slab's two sides differ, so its energy and stress are their means, and any pair of numbers is in the order of the terminations.", "The slab is bare and stoichiometric. A learned potential (PET-OMat) chose its cut and starting positions, from which r²SCAN relaxed it, with its middle held. A reconstruction may have been missed, and no other thickness was tried.", "The remaining notes are on the crystal's structure and ground state.", "Er is calculated as trivalent, with its 4f electrons held in the core, so their moment and levels are left out. Its PAW file is pslibrary's, regenerated with an added f projector that was set by agreement with VASP."], "structure": {"cell": {"a": 4.21, "c": 7.103}, "sites": [["Er", "2a", 0, 0, 0], ["Cu", "2b", "1/3", "2/3", 0.2109], ["Ge", "2b", "1/3", "2/3", 0.7762]], "relaxed_in": "r²SCAN", "starting_structure": "a calculated one from the Materials Project", "slab": {"atoms": 60, "thickness_A": 12.7, "surface_cell": {"a": 8.42, "b": 10.18, "gamma": 90.0}}}, "values": {"mean_surface_energy_J_per_m2": 1.47, "work_function_eV": [3.51, 4.12], "mean_tensile_surface_stress_averaged_over_directions_N_per_m": 0.7, "outer_atoms_move_out_from_slab_middle_A": [{"Cu": -0.42}, {"Cu": -0.62}]}, "ground_state": {"method": "r²SCAN", "program": "our DFT code", "energy_above_hull_meV_per_atom": 0, "magnetic_order_without_4f_moments": "none"}, "notes_on_the_results": {"notes": ["Another cut of this face gives 1.4 J/m², as the mean of its two sides."]}, "run_times": {"this_property": ["The learned potential PET-OMat, first guess at the structure, which DFT may not use (6 atoms): 10 s on 4 vCPUs (AMD EPYC).", "The learned potential PET-OMat, screening and relaxations of candidate slabs, 3 runs (at most 112 atoms): from 35 s (1 face) to 3.2 min (13 faces) on 16 vCPUs, summing to 4.7 min.", "Our DFT code, r²SCAN relaxation in a fixed cell, 2 runs (cell with vacuum): 3.3 min (30 atoms, 36 k-points, 10 steps) and 6.1 min (60 atoms, 20 k-points, 7 steps) on 16 vCPUs (AMD EPYC).", "Our DFT code, r²SCAN single point (30 atoms, 78 k-points, cell with vacuum): 5 s on one H100 GPU.", "Our DFT code, r²SCAN single point, 3 runs: from 20 s (6 atoms, 1,690 k-points) to 5.3 min (12 atoms, 1,092 k-points) on 4 vCPUs, summing to 6.4 min.", "Our DFT code, r²SCAN single point (60 atoms, 42 k-points, cell with vacuum): 4.2 min on 16 vCPUs (AMD EPYC).", "Our DFT code, r²SCAN relaxation in a fixed cell, 4 runs (cell with vacuum): from 15 s (12 atoms, 81 k-points, 4 steps) to 1.7 min (24 atoms, 54 k-points, 5 steps) on 16 vCPUs, summing to 3.4 min.", "Our DFT code, r²SCAN single point, 2 runs: 70 s (12 atoms, 169 k-points, cell with vacuum) and 98 s (6 atoms, 1,872 k-points) on 4 vCPUs (Intel Xeon).", "Our DFT code, r²SCAN single point, 4 runs: from 20 s (12 atoms, 1,040 k-points) to 1.7 min (24 atoms, 104 k-points, cell with vacuum) on 16 vCPUs, summing to 4.0 min.", "Together these used 7.5 vCPU-hours and 5 s of an H100.", "These runs were for 6 cuts of its faces together."]}}